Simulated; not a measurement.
{"series": "Exchange of acac in M(acac)3 with H2O, in the gas", "what_changes": "the central atom, M", "about": "These values are gathered from the members' own records, and the series may have further members that aren't given here. A pair of members is compared in the methods that have both. The methods disagree on it if two put it in opposite orders, each by more than any stated margin, and it's otherwise too close to tell if one is within that margin. Signs are counted likewise. A percentage is null where the mean size is within the margin. Agreement between methods doesn't show that they're right.", "quantities": [{"quantity": "the reaction's enthalpy at 298 K, in kJ/mol", "methods_and_checks": ["Single points, in Gaussian bases, on PBE0-D3(BJ) structures, with shared vibrational and spin–orbit terms. CCSD(T) is in a triple-zeta basis, with MP2's correction to quadruple zeta. A member may never have been made. The check that follows covers only the members that are marked as within it. On 30 measured exchange enthalpies (nearly all the mean, per ligand, of replacing all of a centre's halides, methyls or hydrides with HF or water), ωB97M-V is off by a mean of 5 kJ/mol (11%), and passes the marks that were set beforehand."], "members": [{"member": "Sc(acac)3", "ωB97M-V": 85.7, "PBE0-D3(BJ)": 78.1, "r²SCAN-D4": 79.3, "ωB97M(2)": 88.5}, {"member": "Y(acac)3", "ωB97M-V": 93.3, "PBE0-D3(BJ)": 85.4, "r²SCAN-D4": 86.7, "ωB97M(2)": 94.1}, {"member": "La(acac)3", "ωB97M-V": 83.2, "PBE0-D3(BJ)": 76.4, "r²SCAN-D4": 76.7, "ωB97M(2)": 85.3}, {"member": "Cr(acac)3", "ωB97M-V": 133.8, "PBE0-D3(BJ)": 126.1, "r²SCAN-D4": 130.3, "ωB97M(2)": 134.7}, {"member": "Fe(acac)3", "note": "The methods disagree on the spin of Fe(acac)3: the doublet is lower in ωB97M(2). Every value is for the sextet. ", "ωB97M-V": 60.2, "PBE0-D3(BJ)": 51.5, "r²SCAN-D4": 54.2, "ωB97M(2)": 60.1}, {"member": "Ru(acac)3", "ωB97M-V": 144.4, "PBE0-D3(BJ)": 130.9, "r²SCAN-D4": 142.9, "ωB97M(2)": 151.8}, {"member": "Co(acac)3", "note": "In ωB97M-V the quintet of Co(OH)(acac)2 is only 9 kJ/mol higher, which is too little to be sure of its spin.", "ωB97M-V": 132.7, "PBE0-D3(BJ)": 99.0, "r²SCAN-D4": 130.4, "ωB97M(2)": 162.0}, {"member": "Rh(acac)3", "ωB97M-V": 164.0, "PBE0-D3(BJ)": 158.2, "r²SCAN-D4": 166.5, "ωB97M(2)": 175.1}, {"member": "Ir(acac)3", "ωB97M-V": 174.0, "PBE0-D3(BJ)": 168.7, "r²SCAN-D4": 165.8, "ωB97M(2)": 181.4}, {"member": "Al(acac)3", "ωB97M-V": 83.9, "PBE0-D3(BJ)": 75.7, "r²SCAN-D4": 81.0, "ωB97M(2)": 82.2}, {"member": "Ga(acac)3", "ωB97M-V": 63.6, "PBE0-D3(BJ)": 54.0, "r²SCAN-D4": 61.8, "ωB97M(2)": 63.8}, {"member": "In(acac)3", "ωB97M-V": 83.7, "PBE0-D3(BJ)": 74.8, "r²SCAN-D4": 81.4, "ωB97M(2)": 84.5}], "agreement": {"margin": 4.0, "all methods": {"on_each_member's_sign": {"agree": 12, "disagree": 0}, "on_each_pair's_order": {"agree": 56, "disagree": 2, "too_close_to_tell": 8}}, "PBE0-D3(BJ) against ωB97M-V": {"on_each_member's_sign": {"agree": 12, "disagree": 0}, "on_each_pair's_order": {"agree": 58, "disagree": 0, "too_close_to_tell": 8}, "mean_difference": -10.3, "mean_absolute_difference_as_percent_of_the_mean_size": 9.5, "mean_absolute_difference_in_changes_between_members_as_percent_of_their_mean_size": 13.8}, "r²SCAN-D4 against ωB97M-V": {"on_each_member's_sign": {"agree": 12, "disagree": 0}, "on_each_pair's_order": {"agree": 57, "disagree": 0, "too_close_to_tell": 9}, "mean_difference": -3.79, "mean_absolute_difference_as_percent_of_the_mean_size": 3.9, "mean_absolute_difference_in_changes_between_members_as_percent_of_their_mean_size": 7.7}, "ωB97M(2) against ωB97M-V": {"on_each_member's_sign": {"agree": 12, "disagree": 0}, "on_each_pair's_order": {"agree": 57, "disagree": 1, "too_close_to_tell": 8}, "mean_difference": 5.08, "mean_absolute_difference_as_percent_of_the_mean_size": 5.0, "mean_absolute_difference_in_changes_between_members_as_percent_of_their_mean_size": 17.8}}}, {"quantity": "the saddle point's enthalpy over the separate reactants at 298 K, in kJ/mol", "methods_and_checks": ["Single points, in Gaussian bases, on PBE0-D3(BJ) structures, with shared vibrational and spin–orbit terms. CCSD(T) is in a triple-zeta basis, with MP2's correction to quadruple zeta. A member may never have been made. The check that follows covers only the members that are marked as within it. A check on 9 measured activation energies (of β-hydride elimination from alkyls of B, Al and Ga, and of the decay of SiH4, Si2H6 and GeH4) missed its marks, as only 5 gave a saddle in PBE0. With ωB97M-V added for such saddles, 9 of the same cases give one, and ωB97M-V is off by a mean of 10 kJ/mol (6.3%), and most on Si2H6, whose saddle lies under its products. Its changes between like molecules are 83% off, and too few are clear for a verdict. Any complex of the two reactants isn't calculated here. Where a Lewis acid meets a base such as NH3 or H2O, the barrier from their complex can be higher by 100 kJ/mol or more."], "members": [{"member": "Cr(acac)3", "note": "In enthalpy the saddle lies below the separate products, so parting those takes more than this barrier. ", "ωB97M-V": 92.1, "PBE0-D3(BJ)": 90.3, "r²SCAN-D4": 90.7, "ωB97M(2)": 95.5}, {"member": "Ru(acac)3", "note": "In enthalpy the saddle lies below the separate products, so parting those takes more than this barrier.", "ωB97M-V": 87.3, "PBE0-D3(BJ)": 88.2, "r²SCAN-D4": 88.3, "ωB97M(2)": 93.9}, {"member": "Co(acac)3", "note": "PBE0-D3(BJ) gave no saddle here that could be followed down to both sides, so for this barrier the structures and vibrations of the saddle and the reactants are ωB97M-V's. The saddle is a singlet, and leads to products of that spin or to their complex. Reaching the triplet product needs a change of spin, and a saddle in that spin may lie lower. In enthalpy the saddle lies below the separate products, so parting those takes more than this barrier. In ωB97M-V the quintet of Co(OH)(acac)2 is only 9 kJ/mol higher, which is too little to be sure of its spin.", "ωB97M-V": 107.1, "PBE0-D3(BJ)": 108.0, "r²SCAN-D4": 109.1, "ωB97M(2)": 112.9}, {"member": "Rh(acac)3", "note": "In enthalpy the saddle lies below the separate products, so parting those takes more than this barrier. ", "ωB97M-V": 100.7, "PBE0-D3(BJ)": 102.9, "r²SCAN-D4": 103.9, "ωB97M(2)": 107.6}, {"member": "Al(acac)3", "note": "PBE0-D3(BJ) gave no saddle here that could be followed down to both sides, so for this barrier the structures and vibrations of the saddle and the reactants are ωB97M-V's.", "ωB97M-V": 84.5, "PBE0-D3(BJ)": 81.1, "r²SCAN-D4": 79.9, "ωB97M(2)": 87.8}, {"member": "Ga(acac)3", "ωB97M-V": 79.7, "PBE0-D3(BJ)": 75.1, "r²SCAN-D4": 73.2, "ωB97M(2)": 83.4}], "agreement": {"margin": 4.0, "all methods": {"on_each_member's_sign": {"agree": 6, "disagree": 0}, "on_each_pair's_order": {"agree": 13, "disagree": 0, "too_close_to_tell": 2}}, "PBE0-D3(BJ) against ωB97M-V": {"on_each_member's_sign": {"agree": 6, "disagree": 0}, "on_each_pair's_order": {"agree": 13, "disagree": 0, "too_close_to_tell": 2}, "mean_difference": -0.967, "mean_absolute_difference_as_percent_of_the_mean_size": 2.5, "mean_absolute_difference_in_changes_between_members_as_percent_of_their_mean_size": 26.1}, "r²SCAN-D4 against ωB97M-V": {"on_each_member's_sign": {"agree": 6, "disagree": 0}, "on_each_pair's_order": {"agree": 13, "disagree": 0, "too_close_to_tell": 2}, "mean_difference": -1.05, "mean_absolute_difference_as_percent_of_the_mean_size": 3.4, "mean_absolute_difference_in_changes_between_members_as_percent_of_their_mean_size": 37.1}, "ωB97M(2) against ωB97M-V": {"on_each_member's_sign": {"agree": 6, "disagree": 0}, "on_each_pair's_order": {"agree": 13, "disagree": 0, "too_close_to_tell": 2}, "mean_difference": 4.95, "mean_absolute_difference_as_percent_of_the_mean_size": 5.4, "mean_absolute_difference_in_changes_between_members_as_percent_of_their_mean_size": 15.6}}}]}